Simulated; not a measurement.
{"formula": "C5H4ClNO2", "space_group": "P2_1/c", "property": "effective masses", "method": {"name": "r²SCAN+rVV10 without spin–orbit coupling or phonons, as the bare bands' conductivity masses, averaged over each edge's carriers at 300 K", "program": "The DFT code and BoltzTraP2 26.3.1"}, "notes": ["A carrier's mass is the harmonic mean over directions.", "The distance to the next band is the least at one k-point, among the states within 0.1 eV of the edge.", "Values are capped at 50 mₑ. A heavier mass is only rough, and the interpolation's noise can make it far too light.", "Coordinates of k are in the reciprocal axes of the conventional cell.", "The remaining notes are on the crystal's structure and ground state.", "In a crystal of molecules, the gap in r²SCAN+rVV10 was typically 35 to 45% narrower than by G₀W₀ in our tests."], "caution": "Some of these results are doubtful; see the notes after them.", "values": {"electron_mass_mₑ": 1.7, "electron_masses_by_direction_mₑ": {"at 7° from the normal to the bc plane": 1.1, "at 7° from c": 1.4, "along b": 8.7}, "electron_density_of_states_mass_mₑ": 2.2, "effective_density_of_conduction_states_at_300_K_per_cm3": 8e+19, "conduction_bottom_at": "Γ", "distance_to_the_next_conduction_band_eV": 0.0, "hole_mass_mₑ": 4.0, "hole_masses_by_direction_mₑ": {"along a": 1.4, "along b": "over 50", "normal to the ab plane": "over 50"}, "hole_density_of_states_mass_mₑ": 8.7, "effective_density_of_valence_states_at_300_K_per_cm3": 6.5e+20, "valence_top_at": "zone-boundary point k = (0.5, 0.5, −0.5)", "distance_to_the_next_valence_band_eV": 0.0}, "structure": {"cell": {"a": 4.191, "b": 10.288, "c": 13.6, "beta": 107.64}, "sites": [["C", "4e", -0.0082, 0.0471, 0.2482], ["C", "4e", 0.0223, 0.525, 0.1503], ["C", "4e", 0.1875, 0.1446, 0.2291], ["C", "4e", 0.3579, 0.2037, 0.4053], ["C", "4e", 0.3757, 0.2278, 0.3077], ["H", "4e", 0.1505, 0.0163, 0.8127], ["H", "4e", 0.1723, 0.0896, 0.5007], ["H", "4e", 0.2033, 0.16, 0.1519], ["H", "4e", 0.4528, 0.1352, 0.7227], ["O", "4e", 0.1978, 0.0619, 0.6243], ["O", "4e", 0.43, 0.676, 0.7089], ["N", "4e", 0.1704, 0.1055, 0.4244], ["Cl", "4e", 0.4279, 0.704, 0.491]], "relaxed_in": "r²SCAN+rVV10", "starting_structure": "a measured one from the Crystallography Open Database"}, "ground_state": {"method": "r²SCAN+rVV10", "program": "dft", "energy_above_hull_meV_per_atom": 276, "magnetic_order": "none"}, "notes_on_the_results": {"notes": ["Holes, whose edge lies at the zone-boundary point k = (0.5, 0.5, −0.5): 1.38 mₑ along a, 92 along b and 150 normal to the ab plane, with a harmonic mean of 4.05. Their density-of-states mass, with all bands and valleys, is 8.74 mₑ. Two bands meet at the edge, to within 5 meV.", "The remaining notes are on the crystal's structure and ground state.", "Its volume ends 6% smaller than in the measured structure from which it began. The calculation leaves out thermal and zero-point expansion."], "on_the_method": {"known_error": "We have no test on crystals of molecules or on bands as narrow as its holes', whose masses depend strongly on the functional, and whose real carriers often hop as small polarons."}}, "run_times": {"this_property": ["r²SCAN+rVV10 single point with band energies, 7 runs (52 atoms, 20 k-points): from 10 s (bands at 5 k-points) to 2.0 min (bands at 320 k-points) on 16 vCPUs (Intel Xeon), summing to 4.9 min.", "BoltzTraP2, band interpolation and Boltzmann transport (52 atoms, 8 bands, 446 irreducible k-points): 10 s on 4 vCPUs (Intel Xeon).", "Together these used 80 vCPU-minutes."]}}